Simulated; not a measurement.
{"material": "amorphous Nb₄₅Hf₄₄Ta₁₁ oxide", "nominal_atomic_percent": {"Hf": 13.41, "Nb": 13.72, "O": 69.51, "Ta": 3.35}, "how_its_cells_were_made": "The learned potential PET-MAD-S 1.6 cooled 6 melts of about 100 atoms (starting temperature 3900 to 4500 K) at 86 to 98 K/ps, with its pressure corrected to DFT's, to 45% of their starting temperature, and then to 300 K in a few ps. VASP, in r²SCAN+rVV10 without spin, then relaxed each glass's atoms and volume at 0 K. Springs kept the hot anions from pairing. So fast a quench leaves more disorder than a real glass has, and the composition may really crystallise or unmix.", "cell": "Number 3 of 6. One cell's values scatter about the glass's.", "atoms_in_the_cell": {"Hf": 13, "Nb": 15, "O": 71, "Ta": 3}, "structure": {"method": "A learned potential's quench, last relaxed in r²SCAN+rVV10 by our DFT code.", "cubic_cell_side_angstrom": 11.023, "positions_angstrom": {"Hf": [[2.46, 9.76, 6.22], [0.57, 5.34, 6.61], [1.72, 3.59, 9.37], [4.33, 0.83, 3.82], [1.08, 8.36, 8.91], [3.6, 6.43, 8.72], [5.13, 5.26, 2.07], [9.25, 5.5, 9.45], [8.88, 6.32, 2.05], [1.17, 0.66, 3.04], [3.9, 8.75, 2.98], [6.17, 10.66, 1.29], [3.94, 9.62, 9.84]], "Nb": [[9.03, 1.01, 6.7], [7.87, 2.3, 9.92], [8.63, 5.84, 5.78], [10.0, 3.13, 3.97], [5.96, 3.62, 5.06], [3.6, 6.33, 5.09], [4.84, 3.52, 8.9], [3.76, 1.97, 0.92], [8.96, 8.76, 9.81], [1.62, 1.75, 6.22], [5.28, 0.71, 6.95], [9.82, 9.58, 2.62], [2.39, 6.33, 0.86], [9.7, 8.69, 6.2], [10.85, 4.01, 0.89]], "O": [[7.01, 0.38, 6.89], [2.95, 2.0, 2.68], [1.53, 3.41, 0.51], [10.16, 4.56, 5.19], [10.8, 1.13, 6.95], [3.11, 5.28, 2.23], [0.59, 5.93, 1.04], [2.61, 7.73, 10.17], [3.43, 2.52, 9.93], [4.73, 3.58, 0.93], [2.63, 5.29, 10.21], [4.35, 10.62, 5.66], [4.4, 0.23, 0.09], [6.92, 6.46, 1.46], [3.18, 1.98, 5.25], [8.79, 9.26, 8.1], [0.61, 2.32, 4.48], [7.32, 9.28, 10.8], [9.63, 5.28, 7.49], [8.06, 10.57, 2.22], [8.72, 1.28, 8.66], [9.15, 5.23, 0.45], [2.94, 10.5, 3.19], [4.36, 4.5, 5.04], [4.66, 6.42, 0.46], [2.61, 7.99, 1.73], [8.32, 6.11, 3.98], [1.33, 11.02, 5.07], [8.41, 2.62, 2.97], [7.81, 7.04, 9.85], [6.32, 4.18, 3.36], [9.38, 8.14, 1.35], [2.46, 0.51, 7.32], [8.81, 2.37, 5.48], [1.11, 3.43, 7.22], [8.13, 7.56, 6.37], [0.45, 9.1, 7.04], [2.96, 8.73, 7.92], [1.5, 6.46, 8.0], [3.28, 4.31, 8.09], [7.42, 1.18, 0.51], [3.04, 8.29, 4.84], [10.15, 4.68, 2.67], [7.87, 4.03, 9.3], [1.83, 0.75, 0.92], [10.04, 0.46, 3.3], [6.02, 2.14, 9.62], [9.65, 8.62, 4.18], [10.29, 7.31, 9.42], [10.51, 6.97, 5.85], [5.46, 10.06, 3.1], [10.7, 9.64, 9.87], [5.28, 1.35, 2.08], [0.69, 1.75, 9.52], [2.02, 10.18, 9.76], [5.26, 2.71, 7.17], [9.34, 2.68, 0.24], [5.1, 7.9, 9.33], [0.59, 9.77, 2.43], [9.17, 10.44, 5.73], [5.85, 1.74, 4.89], [10.15, 0.13, 0.68], [5.36, 5.25, 9.2], [4.86, 10.75, 8.46], [1.89, 5.67, 5.15], [10.91, 4.41, 9.85], [5.07, 8.92, 0.76], [4.75, 6.85, 3.52], [10.84, 2.38, 2.14], [7.17, 4.65, 6.11], [4.23, 6.61, 6.75]], "Ta": [[0.68, 0.28, 10.56], [6.16, 7.51, 10.89], [8.99, 1.32, 1.74]]}}, "density": {"method": "The volume that VASP's r²SCAN+rVV10 gave after the learned potential's quench.", "known_error": "It was 4% from the measured density (root mean square) in 45 oxide glasses and dense films.", "g_per_cm3": 6.69}, "thermal_conductivity": {"method": "Calculated by the harmonic theory of Allen and Feldman, in r²SCAN+rVV10 without spin, by our plane-wave PAW DFT code. That relaxed the cell's atoms again at its volume, to 0.003 eV/Å, and found its force constants by perturbation theory, at 500 eV and Γ. They were interpolated to 4×4×4 wavevectors, with the long-ranged forces of the Born charges. A mode's diffusivity sums its couplings to the others by the heat flux, and we gave that sum's delta function a Gaussian's standard deviation of 1.1 meV, which is four spacings of the lower half of the modes. The modes have Bose–Einstein statistics, and the structure is frozen at every temperature. Anharmonicity, the long free paths of sound waves, any electrons' heat and a film's interfaces are left out.", "known_error": "It usually reads low, and it failed its check on films. For about 55 bulk oxide glasses at room temperature, it gave a median 0.8 of the measured value, and 0.65 to 1.1 for eight in ten. About a quarter of those were measured as diffusivities, which we multiplied by our own heat capacities. For 19 oxide and nitride films the median was 0.8 too, but that range was 0.5 to 1.6, and it predicted the changes between one laboratory's films no better than assuming none. In–Zn and In–Ga–Zn oxides read 0.45 to 0.75, and no oxide of Hf or Zr could be checked. Other temperatures are nearly unchecked, and the cold values can be much lower still, as Si₃N₄'s was at 100 K.", "at_300_k_w_per_m_k": 0.758, "along_x_y_and_z_at_300_k_w_per_m_k": [0.738, 0.795, 0.741], "by_temperature_w_per_m_k": {"100 K": 0.372, "150 K": 0.512, "200 K": 0.62, "250 K": 0.699, "300 K": 0.758, "400 K": 0.834, "500 K": 0.878, "600 K": 0.905}}, "dielectric_response": {"method": "Perturbation theory in r²SCAN+rVV10 by our DFT code, on a shifted 2×2×2 mesh, with the ions' part from the harmonic modes at Γ. One soft mode can dominate that part in a cell.", "known_error": "These weren't themselves checked against measurements. In 356 oxide cells both constants were a median 2% above those of a method in VASP, whose static constant erred by about 25% against measured oxides. That one was 1.6 to 1.8 times too high for five of nine films with much La or Zr, and only 0.4 to 0.6 of the four highest measured constants, those of Nb₂O₅, SrTa₂O₆, LaLuO₃ and a bismuth borate.", "electronic_dielectric_constant": 4.53, "static_dielectric_constant": 18.7, "mean_born_charges_e": {"Hf": 5.31, "Nb": 5.91, "O": -2.47, "Ta": 5.79}}, "run_times": ["r²SCAN+rVV10 relaxation, perturbation theory with a field and Allen–Feldman sums in our DFT code (102 atoms): 732 s on 16 vCPUs (AMD EPYC)."]}